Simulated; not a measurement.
{"formula": "KCoF3", "space_group": "Pm-3m", "property": "the thermal expansion, the Grüneisen parameter, and the volume and bulk modulus when warm", "method": {"name": "quasi-harmonic phonons, starting from the crystal as relaxed in r²SCAN+U (U = 2.3 eV on Co)", "program": "The DFT code; the learned potential PET-OMat", "settings": {"functional": "PBEsol", "axes": false}, "run_in": "PBEsol", "by_quantity": ["bulk modulus: PBEsol, Reuss's bound at 300 K, on the crystal relaxed again in that", "Grüneisen parameter, linear thermal expansion: PBEsol, quasi-harmonic to first order, at 300 K, on the crystal relaxed again in that", "heat capacity: PBEsol, quasi-harmonic to first order, at constant pressure, with the electrons' part, if any, at 300 K, on the crystal relaxed again in that", "mean linear thermal expansion: PBEsol, quasi-harmonic to first order, on the crystal relaxed again in that"], "in_general": "Phonons at a few wavevectors are calculated with the crystal pulled and pushed, after relaxing it in the chosen functional. Grüneisen's relation gives the expansion, at the volume of 0 K. Further anharmonicity and magnetic disorder are left out. For 50 simple crystals at 300 K, PBEsol and r²SCAN were typically 5–10% off measurement, and one time in ten a quarter off (Adachi, 2009; Corruccini and Gniewek, 1961; others). The DFT code gives the forces and stresses. Our own scripts take the compliance and the phonons by finite differences, and sum over the modes. Learned potentials, on structures that they relaxed, usually guide the choice of wavevectors and swelling.", "caveats": ["Learned potentials only chose its wavevectors and screened its stability.", "Here the full approximation takes each frequency as a straight line in the strain. In our test on seven cubic crystals, a fifth to a third of its rise over the first-order value came from that simplification.", "This first-order formula was chosen here over the full quasi-harmonic one because it matched measured expansions better, and this crystal may have been among those compared."]}, "values": {"mean_linear_thermal_expansion_at_300_K_by_PBEsol_in_10⁻⁶/K": 15.6, "mean_linear_thermal_expansion_from_300_to_1000_K_by_PBEsol_in_10⁻⁶/K": 17.2, "mean_Grüneisen_parameter_at_300_K_by_PBEsol": 1.3, "thermal_pressure_coefficient_at_300_K_by_PBEsol_in_MPa/K": 3.67, "Reuss_bulk_modulus_at_300_K_by_PBEsol_in_GPa": "75.2 (and 81.0 at 0 K without vibrations)", "heat_capacity_at_constant_pressure_at_300_K_by_PBEsol_in_J/(K·mol_of_atoms)": 23.0, "volume_at_300_K_with_vibrations_by_PBEsol_in_Å³_per_atom": "13.36 (and 13.11 without them)", "mean_linear_thermal_expansion_at_300_K_in_the_full_quasi-harmonic_approximation_by_PBEsol_in_10⁻⁶/K": 17.1, "share_of_the_positive_part_of_the_expansion_at_300_K_that_modes_with_a_negative_Grüneisen_parameter_cancel_by_PBEsol_in_%": 0}, "structure": {"cell": {"a": 4.064}, "sites": [["K", "1a", 0, 0, 0], ["Co", "1b", 0.5, 0.5, 0.5], ["F", "3c", 0, 0.5, 0.5]], "relaxed_in": "r²SCAN+U (U = 2.3 eV on Co)", "starting_structure": "a measured one from the Crystallography Open Database"}, "notes_on_the_results": {"notes": ["Thermal expansion, quasi-harmonic to first order, in the DFT code with PBEsol, after relaxing the crystal again in that method, to 13.11 Å³ per atom. Its largest moment there is 2.44 μB, where r²SCAN+U gave 2.63. The phonons are frozen waves at one special wavevector, in a supercell of 20 atoms, with the crystal pulled and pushed by up to 0.8%. The wavevectors were chosen by the learned potential PET-OMat, which gives 17.1 × 10⁻⁶/K for the mean coefficient, on a structure that the potential relaxed and DFT didn't. In our tests such a set typically missed a denser one's mean coefficient by 1%, and one time in ten by 4%.", "At 300 K the mean linear coefficient is 15.6 × 10⁻⁶/K. The mean coefficient is 8.6 at 100 K, 13.6 at 200 K, 16.6 at 400 K, 17.0 at 500 K, 17.5 at 700 K and 17.7 at 1000 K, and averages 17.2 from 300 to 1000 K. By 1300 K its mean length has changed by over 1.7%, beyond which this first-order theory isn't trusted. At face value, and if the crystal stays solid, it gives 17.8 at 1300 K. The modes and the stiffness are kept as at 0 K, so a real crystal's coefficient usually rises further when hot.", "At 300 K the coefficient is the mean Grüneisen parameter, 1.30, times the heat capacity, 2.83 J/(K cm³), over three times the bulk modulus, 78.1 GPa by Reuss's bound, all at the volume that zero-point motion gives at 0 K. The first two multiply to the thermal pressure coefficient, by which the pressure rises at fixed volume: 3.67 MPa/K. The full quasi-harmonic approximation, which lets the crystal soften as it swells, gives 17.1 × 10⁻⁶/K, and in insulators tends to overshoot. Here the full approximation takes each frequency as a straight line in the strain. In our test on seven cubic crystals, a fifth to a third of its rise over the first-order value came from that simplification.", "The lowest third of the modes, at 106 cm⁻¹ on average and with 59% of their kinetic energy on K, have a Grüneisen parameter of 1.62, and add 7.1 × 10⁻⁶/K to the mean coefficient. For the middle third (172 cm⁻¹, 84% on F) those are 0.66 and 2.8, and for the highest (350 cm⁻¹, 75% on F) 1.65 and 5.8. In our test, a finer set of wavevectors typically moved such a parameter by under 0.1, but by up to 0.4, and a frequency by up to 6%. No mode at these wavevectors has a negative Grüneisen parameter.", "Zero-point motion changes the static crystal's volume by +0.94%, and warming to 300 K by a further +0.91%, which makes 13.36 Å³ per atom. That takes the bulk modulus from the static crystal's 81.0 GPa to 75.2. The heat capacity at 300 K is 22.6 J/(K·mol of atoms) at constant volume, and 23.0 at constant pressure.", "The calculated modes' frequencies follow, in cm⁻¹ at the volume of 0 K, with each one's Grüneisen parameter under an even pressure in brackets. At X: 91 (0.77), 98 (2.31), 99 (0.82), 102 (2.30), 142 (1.93), 159 (0.56), 162 (0.42), 165 (0.13), 178 (1.96), 197 (0.23), 204 (0.30), 309 (0.66), 409 (2.93), 411 (2.89), 415 (1.96).", "In DFT the crystal is stable at the wavevectors that were calculated, near the volume that zero-point motion gives it, and hasn't been tested elsewhere. It is stable throughout the zone in the learned potential PET-OMat, on a structure that the potential relaxed and DFT didn't. Left out are defects, melting and other changes of phase, and any anharmonicity beyond the modes' shift with strain. The spins keep their order at 0 K, so what its loss does to the volume, which makes Invar and other magnets shrink, is left out too."], "on_the_method": {"caveats": ["The wavevectors were chosen by the learned potential PET-OMat, which gives 17.1 × 10⁻⁶/K for the mean coefficient, on a structure that the potential relaxed and DFT didn't. In our tests such a set typically missed a denser one's mean coefficient by 1%, and one time in ten by 4%.", "For the middle third (172 cm⁻¹, 84% on F) those are 0.66 and 2.8, and for the highest (350 cm⁻¹, 75% on F) 1.65 and 5.8. In our test, a finer set of wavevectors typically moved such a parameter by under 0.1, but by up to 0.4, and a frequency by up to 6%."]}}, "run_times": {"this_calculation": ["PBEsol single point, 10 runs (10 atoms, spin-polarised): from 3 s (4×4×4 k-mesh) to 12 s (432 k-points) on 4 vCPUs (AMD EPYC), summing to 94 s.", "PBEsol single point, 10 runs (20 atoms, 192 k-points, spin-polarised): 44 s to 2.3 min each on 16 vCPUs, summing to 10 min.", "PBEsol relaxation (10 atoms, 5×5×5 k-mesh, spin-polarised, 6 steps): 26 s on 4 vCPUs (AMD EPYC).", "PBEsol relaxation (10 atoms, 7×7×7 k-mesh, spin-polarised, 2 steps): 5 s on 16 vCPUs (AMD EPYC).", "The learned potential PET-OMat, relaxation, and quasi-harmonic phonons in supercells (5-atom unit cell): 30 s on 4 vCPUs (Intel Xeon).", "Together these used 2.9 vCPU-hours."]}}